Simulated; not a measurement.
{"formula": "Cs2LiCr(CN)6", "space_group": "P2_1/c", "property": "orbital make-up of the electronic states", "method": {"name": "r²SCAN, with Löwdin's projections of the states", "program": "our DFT code", "known_error": "In our tests on 61 crystals, our DFT code and VASP agreed within 0.05 eV on a centre and 1 point on a share nine times in ten, but another choice of orbitals often changes a share by 10 to 60% of itself, and typically moves a centre by 0.1 eV, or by 0.3 for an early metal's d and 0.7 for a metal's p."}, "notes": ["Our DFT code projects the states on free atoms' orbitals, made orthogonal by Löwdin's method, and our own script averages over energy, so counts and shares are approximate.", "A shell's centre is the mean energy of the middle 80% of its filled states, over all its element's atoms, and its marks are the means around their 10% and 90% points. Its count includes its share of the bonds, so a formally empty shell has one too.", "What a shell has below the lowest energy that is counted, as in the 2s bands of N, O and F, is left out, so its count can be short.", "Energies are from the valence-band top, and states are counted down to −12 eV, or −17 for Cs 5p. A shell may have gaps between its marks, so its centre is a mean and needn't be a level. Weight in a distant band can pull a mark far out, and the centre too.", "The shares of the highest filled and the lowest empty state are means over any states that are degenerate with them. Those within 0.3 eV can differ, since a flatter band nearby can outweigh that state.", "The rest of the states lies in shells that aren't named, such as most elements' outer s, or in no orbital, as between the atoms. Most metals' empty p shells aren't projected on, so their neighbours' counts and shares take in part of that weight.", "The empty d shell of Cs isn't projected on, so the other atoms' shares take in part of that weight.", "These states are calculated without spin–orbit coupling, which would split Cs 5p.", "The remaining notes are on the crystal's structure and ground state.", "r²SCAN can choose the wrong magnetic order, or give one to a crystal that really has none."], "caution": "The crystal's structure or ground state is in some doubt; see the notes after the results.", "values": {"filled_shells": {"Cs 5p": {"electrons_per_atom": 6.0, "centre_eV": -6.58, "lower_mark_eV": -6.7, "upper_mark_eV": -6.3}, "Cr 3d": {"electrons_per_atom": 4.6, "centre_eV": -1.58, "lower_mark_eV": -4.7, "upper_mark_eV": -0.1}, "C 2p": {"electrons_per_atom": 2.5, "centre_eV": -2.62, "lower_mark_eV": -5.3, "upper_mark_eV": -1.4}, "N 2p": {"electrons_per_atom": 3.6, "centre_eV": -2.35, "lower_mark_eV": -4.4, "upper_mark_eV": -1.3}}, "shares_within_0.3_eV_of_the_valence_band_top_percent": {"Cr 3d": 75, "N 2p": 22, "C 2p": 2, "the rest": 1}, "shares_within_0.3_eV_of_the_conduction_band_bottom_percent": {"Cr 3d": 64, "N 2p": 28, "C 2p": 6, "the rest": 2}, "shares_of_the_highest_filled_state_percent": {"Cr 3d": 73, "N 2p": 23, "C 2p": 3, "the rest": 1}, "shares_of_the_lowest_empty_state_percent": {"Cr 3d": 62, "N 2p": 28, "C 2p": 8, "the rest": 2}}, "structure": {"cell": {"a": 7.513, "b": 7.615, "c": 13.043, "beta": 124.81}, "sites": [["Cs", "4e", 0.2409, 0.0333, 0.7496], ["Li", "2a", 0, 0, 0], ["Cr", "2d", 0.5, 0, 0.5], ["C", "4e", 0.2708, 0.1653, 0.4839], ["C", "4e", 0.344, 0.0033, 0.3104], ["C", "4e", 0.3169, 0.7116, -0.0175], ["N", "4e", 0.1412, 0.2402, 0.9751], ["N", "4e", 0.2534, 0.007, 0.2025], ["N", "4e", 0.211, 0.6686, 0.4712]], "relaxed_in": "r²SCAN", "starting_structure": "a measured one from the Crystallography Open Database"}, "ground_state": {"method": "r²SCAN", "program": "our DFT code", "energy_above_hull_meV_per_atom": 160, "magnetic_order": "antiferromagnetic"}, "notes_on_the_results": {"notes": ["The highest energy at which Cs 5p holds most of the states is −6.38 eV, and the next band begins 1.00 eV above that.", "The remaining notes are on the crystal's structure and ground state.", "The spins lie 7.5 Å or more apart and hardly couple, so they would be paramagnetic at all but the lowest temperatures.", "Without a U, the gap in r²SCAN of a compound with moments on an open d shell can be several times too narrow."]}, "run_times": {"this_property": ["Our DFT code, r²SCAN single point with density of states (32 atoms, 48 k-points, 384-point k-mesh for the density of states, spin-polarised): 11 min on 16 vCPUs (AMD EPYC)."]}}